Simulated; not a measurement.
{"formula": "Bi2O2(TeO3)", "space_group": "Aem2", "property": "doping limits", "method": {"name": "r²SCAN+rVV10 supercells of the charged native defects, at one k-point, corrected for their size, and set against HSE06's band edges", "program": "VASP 6.6.1, with our DFT code for the band edges and the permittivity, and pydefect 0.10.1 for the correction", "known_error": "Where two crystals' limits differed by 0.75 eV or more, the one with the lower value had reached the higher measured carrier density in 26 of 26 p-type pairs, mostly against three oxides, and 36 of 47 n-type ones, and in wide gaps the limits can be too hopeful by 0.7 eV or more."}, "notes": ["A limit is the Fermi level at which the first of these native defects costs nothing, and says nothing of whether a dopant dissolves or is shallow.", "The remaining notes are on the crystal's structure and ground state.", "Without spin–orbit coupling, a wide gap in r²SCAN+rVV10 of an oxide of Bi is typically within about 10% of the measured edge of absorption."], "caution": "Some of these results are doubtful; see the notes after them.", "values": {"host_band_gap_eV": 3.14, "p_type_limit_above_valence_band_eV": 1.46, "n_type_limit_below_conduction_band_eV": 0.46, "growth_for_these_limits": "the best for each doping"}, "structure": {"cell": {"a": 11.542, "b": 16.442, "c": 5.497}, "sites": [["Bi", "4c", 0.1208, 0.25, 0], ["Bi", "4c", 0.3763, 0.25, 0.4822], ["Bi", "8d", 0.1088, 0.085, 0.4682], ["Te", "8d", 0.3685, 0.0797, 0.9602], ["O", "4a", 0, 0, 0.2671], ["O", "4c", 0.2095, 0.25, 0.3492], ["O", "8d", 0.0186, 0.1606, 0.1884], ["O", "8d", 0.2349, 0.0454, 0.1216], ["O", "8d", 0.2965, 0.1593, 0.7682], ["O", "8d", 0.4336, 0.1449, 0.2061]], "relaxed_in": "r²SCAN+rVV10", "starting_structure": "a measured one from the Crystallography Open Database"}, "ground_state": {"method": "r²SCAN+rVV10", "program": "our DFT code", "energy_above_hull_meV_per_atom": 0, "magnetic_order": "none"}, "notes_on_the_results": {"notes": ["The limits are from vacancies of Bi, Te and O; the vacancy of a whole TeO₃ ion; interstitial Bi, Te and O; the antisites O on Bi, O on Te, Bi on O, Bi on Te, Te on O and Te on Bi. Of the sites of O, only three were calculated. Net charges are in brackets, with any spin. With its electrons paired, each is taken at its usual charges, or, if it has none, at growing charges of both signs, up to one that is too great for it, and beyond 4 only as far as its ions' full charges lead. Unpaired electrons are tried where one of those states has a level for them. A listed state needn't be the defect's stable one anywhere in the gap, and at a high charge may include carriers that the host traps beside it. No molecular ion was calculated as an interstitial. The supercell has 96 atoms, and its images lie 11.5 Å apart. There, at one mean-value k-point, away from Γ, VASP relaxed 164 defect structures with PBEsol, and then, with r²SCAN+rVV10, each defect's best at each charge that it held. A relaxation stops, often at its first step in the second functional, once it is predicted to gain under 4 meV more in the first or 8 meV in the second, and that gain is counted. One that runs out of steps may have up to 50 meV left. The size correction (after Kumagai and Oba) uses a static permittivity of 17 to 51 by axis.", "Aligned by the mean electrostatic potential, HSE06's valence-band top lies 0.45 eV below r²SCAN+rVV10's, and its conduction-band bottom 0.23 eV above r²SCAN+rVV10's, whose gap is 2.47 eV with the supercell's settings. These values leave out spin–orbit coupling, which narrows the ground state's gap by 0.07 eV. The chemical potentials are bounded by the crystal's competing phases, calculated in our DFT code with r²SCAN+rVV10 at 0 K, and by O₂ at 1000 K and 1 bar, with free energies from CODATA and the NIST-JANAF tables. Any lower form of its own formula is ignored.", "p-type limit: 1.46 eV, counted from the valence-band top into the gap. With the Fermi level there, the O vacancy (2+) and Te on Bi (+) cost nothing. This is in the growth that favours p-type doping most, with chemical potentials, counted from the elements at 0 K, of −0.76 eV for Bi, −0.40 eV for Te and −1.74 eV for O, in equilibrium with solid Bi₆Te₂O₁₅.", "In that growth, with the Fermi level at the valence-band top, the formation energies, in the order in which the donors would pin it, are −2.91 eV for the O vacancy (2+), −1.46 eV for Te on Bi (+), −6.67 eV for Te on O (6+), −5.33 eV for Bi on O (5+), −4.23 eV for Te on O (4+), −2.08 eV for the TeO₃ vacancy (2+), −6.88 eV for Te on O (7+, spin 1/2), −3.80 eV for interstitial Te (4+), −4.73 eV for Te on O (5+, spin 1/2), −5.42 eV for interstitial Te (6+), −3.98 eV for interstitial Te (5+, spin 1/2), −2.19 eV for interstitial Bi (3+), −2.18 eV for Te on Bi (3+), −1.31 eV for Te on Bi (2+, spin 1/2), −2.47 eV for interstitial Bi (4+, spin 1/2), −2.92 eV for interstitial Bi (5+), −2.02 eV for Bi on O (4+, spin 1/2), −1.47 eV for Bi on O (3+), −1.33 eV for Te on O (3+, spin 1/2), −0.12 eV for Te on O (2+), 0.73 eV for Bi on O (2+, spin 1/2), 0.89 eV for the TeO₃ vacancy (+, spin 1/2), 1.18 eV for Bi on Te (+), 5.03 eV for O on Bi (3+), 1.82 eV for Te on O (+, spin 1/2), 2.51 eV for Bi on O (+), 5.30 eV for O on Bi (2+, spin 1/2), 6.10 eV for O on Te (2+), 6.27 eV for O on Bi (+) and 6.49 eV for O on Te (+, spin 1/2). Where a defect costs more at a greater charge, by these energies it never takes that charge with the Fermi level in the gap. Around the O vacancy (2+), its 4 nearest Bi (at first 2.18 to 2.50 Å away) move about 0.3 Å outwards.", "n-type limit: 0.46 eV, counted from the conduction-band bottom into the gap. With the Fermi level there, interstitial O (2−) and Bi on Te (−) cost nothing. This is in the growth that favours n-type doping most, with chemical potentials, counted from the elements at 0 K, of −0.70 eV for Bi, 0.00 eV for Te and −1.84 eV for O, in equilibrium with elemental Te and solid Bi₂O₂Te from the Materials Project.", "In that growth, with the Fermi level at the conduction-band bottom, the formation energies, in the order in which the acceptors would pin it, are −0.91 eV for interstitial O (2−), −0.45 eV for Bi on Te (−), −1.00 eV for the Te vacancy (4−), −0.67 eV for the Bi vacancy (3−), −1.09 eV for O on Bi (5−), 0.63 eV for O on Bi (4−, spin 1/2), 1.24 eV for O on Te (4−), 0.95 eV for the Te vacancy (3−, spin 1/2), 1.04 eV for Te on O (2−), 1.62 eV for O on Bi (3−), 2.57 eV for O on Te (3−, spin 1/2), 2.84 eV for Bi on O (3−), 0.96 eV for interstitial O (−, spin 1/2), 2.15 eV for the Bi vacancy (2−, spin 1/2), 2.95 eV for O on Bi (2−, spin 1/2), 3.35 eV for Bi on O (2−, spin 1/2), 3.88 eV for O on Te (2−), 1.99 eV for Te on O (−, spin 1/2), 3.53 eV for Bi on O (−), 4.20 eV for O on Bi (−, spin 1) and 5.42 eV for O on Te (−, spin 1/2). Interstitial O (2−) has 2 Te at 2.08 Å.", "HSE06 often falls short in a gap this wide. DD-RSH-CAM, a hybrid whose exact exchange follows the crystal's screening in r²SCAN, puts the band edges 3.8 eV apart, by our DFT code and without spin–orbit coupling. In oxides that is often 0.5 eV or more too wide. With its edges in place of HSE06's, the same defects would give a p-type limit of 1.91 eV and an n-type limit of 0.64 eV. In our tests on four oxides and nitrides, published n-type limits lay within about 0.2 eV of DD-RSH-CAM's, and three p-type ones between the two hybrids'.", "The O vacancy (3+), O on Te (4+) and O on Te (3+) are left out, since each doesn't hold that charge here, and takes electrons from the valence band or from distant atoms. O on Te (6−), O on Te (5−), Te on O (4−) and Te on O (3−) are left out, since each doesn't hold that charge here, and gives electrons to the conduction band or to distant atoms. Whether a defect holds a charge was tested only in PBEsol or r²SCAN, so a state that is left out might be held with the Fermi level between r²SCAN's band edge and HSE06's. A hole or an electron in a wide orbital that is made of a band's own states is taken to move with that band's edge from r²SCAN to HSE06. The formation energies above include that change, which is 0.23 eV for the TeO₃ vacancy (+, spin 1/2), 0.45 eV for Te on Bi (2+, spin 1/2) and 0.45 eV for the Bi vacancy (2−, spin 1/2)."]}, "run_times": {"this_property": ["Our DFT code, r²SCAN single point (32 atoms, 24 k-points): 40 s on 4 vCPUs (Intel Xeon 6975P-C).", "Our DFT code, r²SCAN single point (32 atoms, 96 k-points): 19 s on 16 vCPUs (AMD EPYC).", "Our DFT code, r²SCAN single point with band energies, 3 runs (32 atoms): from 35 s (48 k-points, bands at 4 k-points) to 1.9 min (24 k-points, bands at 28 k-points) on 4 vCPUs, summing to 3.4 min.", "Our DFT code, HSE06 single point with band energies (32 atoms, 24 k-points, bands at 1 k-point): 2.4 min on 32 vCPUs (AMD EPYC).", "Our DFT code, r²SCAN DFPT Γ-point phonons, permittivity and Born charges with their ground state (32 atoms, 45 k-points, further k-points of its own for the field's response): 11 s on one H100 GPU.", "Our DFT code, r²SCAN DFPT Γ-point phonons with their ground state (32 atoms, 120 k-points): 6.2 min on 16 vCPUs (AMD EPYC).", "pydefect, finite-size charge corrections, 216 runs: 2 to 4 s each on 4 vCPUs, summing to 9.2 min.", "Our DFT code, r²SCAN DFPT permittivity and Born charges with their ground state (32 atoms, 45 k-points, further k-points of its own for the field's response): 54 s on 16 vCPUs (AMD EPYC).", "Our DFT code, RPA@r²SCAN dielectric matrix at one q-point with its ground state (32 atoms, 3 k-points, 2,176 empty bands, 100 eV screening cutoff): 2.8 min on 16 vCPUs (AMD EPYC).", "Our DFT code, DD-RSH-CAM single point (32 atoms, 24 k-points): 2.2 min on 32 vCPUs (AMD EPYC).", "Our DFT code, DD-RSH-CAM's screened stand-in single point with band energies (32 atoms, 24 k-points, bands at 1 k-point): 2.9 min on 32 vCPUs (AMD EPYC).", "Its runs, timed or not, include those on the perfect crystal, and any on an element, but not those behind its hull of competing phases."]}}